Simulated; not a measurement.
{"material": "amorphous Mg₀.₉La₀.₁O₀.₆₄N₀.₂₇ on 4H-SiC", "family": "amorphous insulators on GaN and silicon carbide", "design": {"channel": "4H-SiC", "host": "Mg", "guest": "La", "share": 0.1, "nitrogen": 0.3}, "what": "one periodic stack of amorphous Mg₀.₉La₀.₁O₀.₆₄N₀.₂₇ and 4H-SiC(0001), with two interfaces", "formula": "La7Mg58C120H24N21O49Si120", "method": "Quenched from the melt with the learned potential PET-MAD, and partly relaxed in r²SCAN with the channel's inner planes held. The barriers use this stack's line-up, HSE06 edges for the channel, and dielectric-dependent PBE0 edges for the vibrating glass. The channel is two mirrored halves, whose backs are capped with hydrogen and face each other across a gap.", "check_against_measurements": {"summary": "Barriers for holes were compared with 18 photoemission values from three groups, mostly of simple oxides on GaN. A change of insulator within one group's values was 0.63 eV off, against 1.03 eV for predicting no change, but among the metal oxides alone it was hardly better than predicting no change. Barriers for electrons failed the same check (1.6 eV off, no better than no change), and oxynitrides, the interface's own dipole and the other properties are unchecked.", "properties": {"barrier for holes": {"bar": "missed, with an error in a change of 0.63 eV, where 0.5 was allowed and predicting no change gives 1.03", "least_change_taken_as_resolved": "0.65 eV"}}, "failed": {"barrier for electrons": "an error in a change of 1.63 eV, against a bar of 0.50 and 1.60 for predicting no change"}}, "known_limit": "Against 12 measured cases on GaN and SiC, ten of this method's conduction edges were within about 0.8 eV, as often high as low. MgO's was about 3 eV too low, and that of an oxide of Al and Ti 1.5 eV too high. So a change in the barrier for electrons between insulators was no better than predicting none.", "caveats": ["By our own rule, a cell is partly crystallised if its cations' strongest Bragg peak is over half a perfect crystal's. Glassy ones have 0.15 to 0.4 of it, and some lie between.", "The hybrid's gaps of these glasses can miss those of real films by about 2 eV either way. Silica's is 9.9 eV against a measured 8.9 (Afanas'ev and Stesmans, 2000), and MgO's barriers on GaN are 2.3 eV for holes and 0.1 for electrons, against a measured 1.2 and 2.8 (Supardan and colleagues, 2019)."], "why_null": "On GaN, this method put the conduction edge about 3 eV too low for MgO, and 1.5 eV too high for an oxide of Al and Ti, so it gives no barrier for electrons for insulators like those.", "quench_ps": 13.8, "partly_crystallised": false, "strongest_bragg_peak_of_the_cations": 0.379, "barriers_ev": {"electrons": null, "holes": 1.409}, "r2scan_gap_at_one_k_point_ev": 1.356, "largest_force_left_ev_angstrom": 0.136, "structure_from_learned_potential": {"lattice_angstrom": [[9.228, 5.328, 0.0], [-9.228, 5.328, 0.0], [0.0, 0.0, 46.783]], "sites_fractional": [["Si", 0.0021, 0.5021, 0.589], ["Si", 0.1656, 0.8338, 0.5833], ["Si", 0.0025, 0.004, 0.5882], ["Si", 0.1647, 0.3359, 0.5868], ["Si", 0.334, 0.6682, 0.5852], ["Si", 0.3315, 0.1765, 0.5873], ["Si", 0.5008, 0.5055, 0.5887], ["Si", 0.6701, 0.8352, 0.5873], ["Si", 0.4967, 0.9989, 0.5854], ["Si", 0.6622, 0.3323, 0.5853], ["Si", 0.8353, 0.6671, 0.5858], ["Si", 0.8324, 0.1649, 0.5857], ["C", 0.1665, 0.6665, 0.5721], ["C", 0.3334, 0.0044, 0.5723], ["C", 0.1646, 0.1702, 0.5722], ["C", 0.3326, 0.5013, 0.5726], ["C", 0.5022, 0.8349, 0.5727], ["C", 0.5, 0.3383, 0.5723], ["C", 0.669, 0.6697, 0.573], ["C", 0.8334, 0.9999, 0.5726], ["C", 0.6643, 0.1652, 0.5724], ["C", 0.8338, 0.4993, 0.573], ["C", 0.9994, 0.8349, 0.5721], ["C", 0.9979, 0.3346, 0.573], ["Si", 0.166, 0.6661, 0.532], ["Si", 0.333, 0.0008, 0.532], ["Si", 0.1661, 0.1675, 0.5325], ["Si", 0.3332, 0.4995, 0.5325], ["Si", 0.5009, 0.8336, 0.5322], ["Si", 0.4997, 0.3346, 0.5325], ["Si", 0.6669, 0.667, 0.5326], ["Si", 0.8336, 0.9997, 0.5325], ["Si", 0.6662, 0.1663, 0.5321], ["Si", 0.8335, 0.4997, 0.5326], ["Si", 0.9999, 0.8339, 0.532], ["Si", 0.9998, 0.3337, 0.5326], ["C", 0.1667, 0.5, 0.5186], ["C", 0.3333, 0.8333, 0.5186], ["C", 0.1667, 1.0, 0.5186], ["C", 0.3333, 0.3333, 0.5186], ["C", 0.5, 0.6667, 0.5186], ["C", 0.5, 0.1667, 0.5186], ["C", 0.6667, 0.5, 0.5186], ["C", 0.8333, 0.8333, 0.5186], ["C", 0.6667, 1.0, 0.5186], ["C", 0.8333, 0.3333, 0.5186], ["C", 0.0, 0.6667, 0.5186], ["C", 0.0, 0.1667, 0.5186], ["Si", 0.1667, 0.5, 0.4781], ["Si", 0.3333, 0.8333, 0.4781], ["Si", 0.1667, 1.0, 0.4781], ["Si", 0.3333, 0.3333, 0.4781], ["Si", 0.5, 0.6667, 0.4781], ["Si", 0.5, 0.1667, 0.4781], ["Si", 0.6667, 0.5, 0.4781], ["Si", 0.8333, 0.8333, 0.4781], ["Si", 0.6667, 1.0, 0.4781], ["Si", 0.8333, 0.3333, 0.4781], ["Si", 0.0, 0.6667, 0.4781], ["Si", 0.0, 0.1667, 0.4781], ["C", 0.1667, 0.6667, 0.4647], ["C", 0.3333, 0.0, 0.4647], ["C", 0.1667, 0.1667, 0.4647], ["C", 0.3333, 0.5, 0.4647], ["C", 0.5, 0.8333, 0.4647], ["C", 0.5, 0.3333, 0.4647], ["C", 0.6667, 0.6667, 0.4647], ["C", 0.8333, 0.0, 0.4647], ["C", 0.6667, 0.1667, 0.4647], ["C", 0.8333, 0.5, 0.4647], ["C", 0.0, 0.8333, 0.4647], ["C", 0.0, 0.3333, 0.4647], ["Si", 0.1667, 0.6667, 0.4243], ["Si", 0.3333, 0.0, 0.4243], ["Si", 0.1667, 0.1667, 0.4243], ["Si", 0.3333, 0.5, 0.4243], ["Si", 0.5, 0.8333, 0.4243], ["Si", 0.5, 0.3333, 0.4243], ["Si", 0.6667, 0.6667, 0.4243], ["Si", 0.8333, 0.0, 0.4243], ["Si", 0.6667, 0.1667, 0.4243], ["Si", 0.8333, 0.5, 0.4243], ["Si", 0.0, 0.8333, 0.4243], ["Si", 0.0, 0.3333, 0.4243], ["C", 1.0, 0.5, 0.411], ["C", 0.1667, 0.8333, 0.411], ["C", 0.0, 0.0, 0.411], ["C", 0.1667, 0.3333, 0.411], ["C", 0.3333, 0.6667, 0.411], ["C", 0.3333, 0.1667, 0.411], ["C", 0.5, 0.5, 0.411], ["C", 0.6667, 0.8333, 0.411], ["C", 0.5, 1.0, 0.411], ["C", 0.6667, 0.3333, 0.411], ["C", 0.8333, 0.6667, 0.411], ["C", 0.8333, 0.1667, 0.411], ["Si", 1.0, 0.5, 0.3705], ["Si", 0.1667, 0.8333, 0.3705], ["Si", 0.0, 0.0, 0.3705], ["Si", 0.1667, 0.3333, 0.3705], ["Si", 0.3333, 0.6667, 0.3705], ["Si", 0.3333, 0.1667, 0.3705], ["Si", 0.5, 0.5, 0.3705], ["Si", 0.6667, 0.8333, 0.3705], ["Si", 0.5, 1.0, 0.3705], ["Si", 0.6667, 0.3333, 0.3705], ["Si", 0.8333, 0.6667, 0.3705], ["Si", 0.8333, 0.1667, 0.3705], ["C", 0.1667, 0.6667, 0.357], ["C", 0.3333, 0.0, 0.357], ["C", 0.1667, 0.1667, 0.357], ["C", 0.3333, 0.5, 0.357], ["C", 0.5, 0.8333, 0.357], ["C", 0.5, 0.3333, 0.357], ["C", 0.6667, 0.6667, 0.357], ["C", 0.8333, 0.0, 0.357], ["C", 0.6667, 0.1667, 0.357], ["C", 0.8333, 0.5, 0.357], ["C", 0.0, 0.8333, 0.357], ["C", 0.0, 0.3333, 0.357], ["H", 0.1667, 0.6667, 0.3341], ["H", 0.3333, 0.0, 0.3341], ["H", 0.1667, 0.1667, 0.3341], ["H", 0.3333, 0.5, 0.3341], ["H", 0.5, 0.8333, 0.3341], ["H", 0.5, 0.3333, 0.3341], ["H", 0.6667, 0.6667, 0.3341], ["H", 0.8333, 0.0, 0.3341], ["H", 0.6667, 0.1667, 0.3341], ["H", 0.8333, 0.5, 0.3341], ["H", 0.0, 0.8333, 0.3341], ["H", 0.0, 0.3333, 0.3341], ["Si", 0.0012, 0.5041, 0.9983], ["Si", 0.1705, 0.8385, 0.9977], ["Si", 0.0005, 0.0038, 0.9982], ["Si", 0.1685, 0.3334, 0.0004], ["Si", 0.339, 0.6665, 0.9973], ["Si", 0.3343, 0.1641, 0.0011], ["Si", 0.4994, 0.498, 0.9998], ["Si", 0.6661, 0.8352, 0.0008], ["Si", 0.5052, 0.0033, 0.0002], ["Si", 0.67, 0.3367, 1.0], ["Si", 0.8346, 0.672, 0.9961], ["Si", 0.8368, 0.172, 0.0016], ["C", 0.1713, 0.67, 0.0119], ["C", 0.3377, 0.001, 0.0135], ["C", 0.1685, 0.1672, 0.0135], ["C", 0.3349, 0.4996, 0.0131], ["C", 0.5008, 0.8352, 0.0133], ["C", 0.5013, 0.3336, 0.0132], ["C", 0.666, 0.6669, 0.0122], ["C", 0.8334, 0.0018, 0.0135], ["C", 0.6692, 0.1702, 0.0138], ["C", 0.8339, 0.505, 0.0124], ["C", 0.0008, 0.8356, 0.012], ["C", 0.0037, 0.3367, 0.0136], ["Si", 0.1675, 0.6674, 0.0526], ["Si", 0.3336, 0.9994, 0.0538], ["Si", 0.1666, 0.1663, 0.0538], ["Si", 0.3335, 0.5002, 0.0536], ["Si", 0.4994, 0.8334, 0.0537], ["Si", 0.5003, 0.3337, 0.0538], ["Si", 0.667, 0.6666, 0.0533], ["Si", 0.8335, 1.0, 0.0538], ["Si", 0.667, 0.1674, 0.0541], ["Si", 0.834, 0.5018, 0.053], ["Si", 0.9999, 0.833, 0.0526], ["Si", 0.001, 0.3345, 0.0538], ["C", 0.1667, 0.5, 0.0672], ["C", 0.3333, 0.8333, 0.0672], ["C", 0.1667, 1.0, 0.0672], ["C", 0.3333, 0.3333, 0.0672], ["C", 0.5, 0.6667, 0.0672], ["C", 0.5, 0.1667, 0.0672], ["C", 0.6667, 0.5, 0.0672], ["C", 0.8333, 0.8333, 0.0672], ["C", 0.6667, 1.0, 0.0672], ["C", 0.8333, 0.3333, 0.0672], ["C", 0.0, 0.6667, 0.0672], ["C", 0.0, 0.1667, 0.0672], ["Si", 0.1667, 0.5, 0.1076], ["Si", 0.3333, 0.8333, 0.1076], ["Si", 0.1667, 1.0, 0.1076], ["Si", 0.3333, 0.3333, 0.1076], ["Si", 0.5, 0.6667, 0.1076], ["Si", 0.5, 0.1667, 0.1076], ["Si", 0.6667, 0.5, 0.1076], ["Si", 0.8333, 0.8333, 0.1076], ["Si", 0.6667, 1.0, 0.1076], ["Si", 0.8333, 0.3333, 0.1076], ["Si", 0.0, 0.6667, 0.1076], ["Si", 0.0, 0.1667, 0.1076], ["C", 0.1667, 0.6667, 0.1211], ["C", 0.3333, 0.0, 0.1211], ["C", 0.1667, 0.1667, 0.1211], ["C", 0.3333, 0.5, 0.1211], ["C", 0.5, 0.8333, 0.1211], ["C", 0.5, 0.3333, 0.1211], ["C", 0.6667, 0.6667, 0.1211], ["C", 0.8333, 0.0, 0.1211], ["C", 0.6667, 0.1667, 0.1211], ["C", 0.8333, 0.5, 0.1211], ["C", 0.0, 0.8333, 0.1211], ["C", 0.0, 0.3333, 0.1211], ["Si", 0.1667, 0.6667, 0.1615], ["Si", 0.3333, 0.0, 0.1615], ["Si", 0.1667, 0.1667, 0.1615], ["Si", 0.3333, 0.5, 0.1615], ["Si", 0.5, 0.8333, 0.1615], ["Si", 0.5, 0.3333, 0.1615], ["Si", 0.6667, 0.6667, 0.1615], ["Si", 0.8333, 0.0, 0.1615], ["Si", 0.6667, 0.1667, 0.1615], ["Si", 0.8333, 0.5, 0.1615], ["Si", 0.0, 0.8333, 0.1615], ["Si", 0.0, 0.3333, 0.1615], ["C", 1.0, 0.5, 0.1748], ["C", 0.1667, 0.8333, 0.1748], ["C", 0.0, 0.0, 0.1748], ["C", 0.1667, 0.3333, 0.1748], ["C", 0.3333, 0.6667, 0.1748], ["C", 0.3333, 0.1667, 0.1748], ["C", 0.5, 0.5, 0.1748], ["C", 0.6667, 0.8333, 0.1748], ["C", 0.5, 1.0, 0.1748], ["C", 0.6667, 0.3333, 0.1748], ["C", 0.8333, 0.6667, 0.1748], ["C", 0.8333, 0.1667, 0.1748], ["Si", 1.0, 0.5, 0.2153], ["Si", 0.1667, 0.8333, 0.2153], ["Si", 0.0, 0.0, 0.2153], ["Si", 0.1667, 0.3333, 0.2153], ["Si", 0.3333, 0.6667, 0.2153], ["Si", 0.3333, 0.1667, 0.2153], ["Si", 0.5, 0.5, 0.2153], ["Si", 0.6667, 0.8333, 0.2153], ["Si", 0.5, 1.0, 0.2153], ["Si", 0.6667, 0.3333, 0.2153], ["Si", 0.8333, 0.6667, 0.2153], ["Si", 0.8333, 0.1667, 0.2153], ["C", 0.1667, 0.6667, 0.2288], ["C", 0.3333, 0.0, 0.2288], ["C", 0.1667, 0.1667, 0.2288], ["C", 0.3333, 0.5, 0.2288], ["C", 0.5, 0.8333, 0.2288], ["C", 0.5, 0.3333, 0.2288], ["C", 0.6667, 0.6667, 0.2288], ["C", 0.8333, 0.0, 0.2288], ["C", 0.6667, 0.1667, 0.2288], ["C", 0.8333, 0.5, 0.2288], ["C", 0.0, 0.8333, 0.2288], ["C", 0.0, 0.3333, 0.2288], ["H", 0.1667, 0.6667, 0.2516], ["H", 0.3333, 0.0, 0.2516], ["H", 0.1667, 0.1667, 0.2516], ["H", 0.3333, 0.5, 0.2516], ["H", 0.5, 0.8333, 0.2516], ["H", 0.5, 0.3333, 0.2516], ["H", 0.6667, 0.6667, 0.2516], ["H", 0.8333, 0.0, 0.2516], ["H", 0.6667, 0.1667, 0.2516], ["H", 0.8333, 0.5, 0.2516], ["H", 0.0, 0.8333, 0.2516], ["H", 0.0, 0.3333, 0.2516], ["Mg", 0.6905, 0.1834, 0.9415], ["Mg", 0.2543, 0.631, 0.7111], ["O", 0.5533, 0.0176, 0.7862], ["Mg", 0.7126, 0.1426, 0.7574], ["Mg", 0.9364, 0.4435, 0.7251], ["Mg", 0.1797, 0.1654, 0.9445], ["Mg", 0.0147, 0.8027, 0.8749], ["Mg", 0.0096, 0.3401, 0.945], ["O", 0.8089, 0.3144, 0.6675], ["La", 0.1792, 0.6758, 0.9357], ["Mg", 0.2066, 0.2515, 0.8175], ["O", 0.5248, 0.1774, 0.9151], ["Mg", 0.3985, 0.3075, 0.7021], ["La", 0.3933, 0.9573, 0.6937], ["Mg", 0.1817, 0.6778, 0.6448], ["O", 0.2507, 0.5892, 0.8548], ["O", 0.4976, 0.4859, 0.9633], ["O", 0.4662, 0.1984, 0.6794], ["O", 0.2536, 0.2412, 0.7341], ["O", 0.3374, 0.1608, 0.9654], ["N", 0.9733, 0.1596, 0.6785], ["Mg", 0.6604, 0.1556, 0.6414], ["Mg", 0.9153, 0.9749, 0.8311], ["Mg", 0.9752, 0.3165, 0.6451], ["Mg", 0.9906, 0.8368, 0.6447], ["Mg", 0.8231, 0.4807, 0.6416], ["O", 0.0542, 0.5823, 0.7947], ["O", 0.6698, 0.8362, 0.6232], ["Mg", 0.5095, 0.8474, 0.9421], ["O", 0.9992, 0.1329, 0.8629], ["Mg", 0.0676, 0.7743, 0.7547], ["O", 0.1845, 0.402, 0.7959], ["Mg", 0.1823, 0.5589, 0.7694], ["N", 0.8142, 0.8178, 0.863], ["Mg", 0.038, 0.7973, 0.7007], ["N", 0.0107, 0.5092, 0.6252], ["Mg", 0.0147, 0.2585, 0.7681], ["Mg", 0.922, 0.9879, 0.7078], ["Mg", 0.8229, 0.0095, 0.9484], ["N", 0.9988, 0.0197, 0.9623], ["Mg", 0.8406, 0.9961, 0.6483], ["O", 0.0355, 0.0981, 0.7944], ["O", 0.3888, 0.6931, 0.7725], ["O", 0.669, 0.455, 0.8844], ["O", 0.3364, 0.2994, 0.9149], ["Mg", 0.8273, 0.4751, 0.8602], ["La", 0.4981, 0.755, 0.816], ["O", 0.8965, 0.6098, 0.7269], ["O", 0.0819, 0.9824, 0.9055], ["Mg", 0.3621, 0.0117, 0.9415], ["O", 0.8366, 0.1775, 0.9661], ["La", 0.7284, 0.144, 0.8241], ["N", 0.522, 0.9308, 0.8525], ["Mg", 0.8804, 0.9492, 0.7683], ["O", 0.1589, 0.3435, 0.6221], ["Mg", 0.735, 0.6239, 0.7016], ["O", 0.8726, 0.3176, 0.9139], ["O", 0.3622, 0.2575, 0.7914], ["Mg", 0.5504, 0.036, 0.892], ["O", 0.855, 0.2841, 0.7861], ["O", 0.9312, 0.3601, 0.8528], ["Mg", 0.329, 0.4778, 0.9409], ["O", 0.2944, 0.3564, 0.6748], ["N", 0.7242, 0.2785, 0.7272], ["Mg", 0.7935, 0.1609, 0.6959], ["Mg", 0.6871, 0.6626, 0.6445], ["O", 0.681, 0.4942, 0.6684], ["O", 0.6578, 0.3248, 0.9645], ["N", 0.3271, 0.1792, 0.6227], ["Mg", 0.6259, 0.8414, 0.8806], ["O", 0.5519, 0.5768, 0.8335], ["N", 0.9926, 0.4982, 0.9628], ["O", 0.8845, 0.6224, 0.8298], ["La", 0.4012, 0.4475, 0.7617], ["Mg", 0.3638, 0.8734, 0.7659], ["N", 0.0109, 0.6307, 0.8927], ["Mg", 0.8835, 0.203, 0.8846], ["O", 0.7553, 0.8535, 0.8014], ["Mg", 0.16, 0.1847, 0.6455], ["O", 0.5612, 0.4716, 0.7242], ["Mg", 0.3425, 0.5012, 0.8808], ["N", 0.1752, 0.8515, 0.6642], ["Mg", 0.0106, 0.8591, 0.9448], ["La", 0.3669, 0.0564, 0.8222], ["Mg", 0.3327, 0.5065, 0.6452], ["Mg", 0.0976, 0.4708, 0.8247], ["Mg", 0.8328, 0.4603, 0.8007], ["Mg", 0.5216, 0.3834, 0.8215], ["Mg", 0.1876, 0.1651, 0.8818], ["Mg", 0.0855, 0.7527, 0.8161], ["N", 0.2383, 0.7994, 0.7287], ["O", 0.521, 0.0123, 0.9643], ["Mg", 0.9029, 0.971, 0.8922], ["O", 0.6232, 0.001, 0.6716], ["N", 0.0022, 0.0029, 0.6236], ["N", 0.5038, 0.5175, 0.6243], ["N", 0.1825, 0.8585, 0.9617], ["Mg", 0.2982, 0.7907, 0.8704], ["O", 0.6633, 0.8402, 0.9648], ["O", 0.6566, 0.3212, 0.6204], ["Mg", 0.1892, 0.081, 0.7648], ["O", 0.6582, 0.3072, 0.8292], ["Mg", 0.2976, 0.9913, 0.6326], ["O", 0.1855, 0.4484, 0.9098], ["O", 0.1888, 0.8683, 0.8499], ["N", 0.2079, 0.9132, 0.7866], ["Mg", 0.5033, 0.8304, 0.6443], ["Mg", 0.0697, 0.4868, 0.8834], ["Mg", 0.4892, 0.3139, 0.9447], ["N", 0.3626, 0.6626, 0.9614], ["N", 0.1244, 0.4414, 0.7328], ["Mg", 0.4772, 0.2891, 0.8861], ["Mg", 0.6407, 0.6687, 0.9452], ["O", 0.8444, 0.6668, 0.621], ["O", 0.485, 0.9919, 0.6212], ["O", 0.3882, 0.8719, 0.9104], ["O", 0.1708, 0.3291, 0.9646], ["N", 0.732, 0.0103, 0.9083], ["O", 0.0095, 0.919, 0.7402], ["O", 0.5316, 0.6451, 0.9014], ["O", 0.6771, 0.5031, 0.7851], ["O", 0.8235, 0.1557, 0.6208], ["Mg", 0.6562, 0.6167, 0.872], ["La", 0.8244, 0.5055, 0.9276], ["Mg", 0.746, 0.6724, 0.8147], ["Mg", 0.6654, 0.3301, 0.6905], ["N", 0.851, 0.8107, 0.6795], ["Mg", 0.6987, 0.4419, 0.7467], ["Mg", 0.1383, 0.2981, 0.7046], ["O", 0.3426, 0.6878, 0.6733], ["O", 0.3369, 0.6772, 0.6201], ["Mg", 0.4954, 0.3407, 0.6434], ["N", 0.3414, 0.2532, 0.8514], ["N", 0.8249, 0.6788, 0.9591], ["O", 0.8504, 0.077, 0.7422]]}, "structure_after_r2scan": {"lattice_angstrom": [[9.228, 5.328, 0.0], [-9.228, 5.328, 0.0], [0.0, 0.0, 46.783]], "sites_fractional": [["Si", 0.0005, 0.4993, 0.5892], ["Si", 0.1659, 0.8333, 0.5778], ["Si", 0.0023, 0.0029, 0.588], ["Si", 0.1648, 0.3344, 0.5867], ["Si", 0.3356, 0.6667, 0.5852], ["Si", 0.3304, 0.1745, 0.5876], ["Si", 0.5015, 0.5049, 0.5887], ["Si", 0.6711, 0.8334, 0.5867], ["Si", 0.4972, 0.9968, 0.5857], ["Si", 0.6626, 0.3299, 0.5852], ["Si", 0.8335, 0.6631, 0.5859], ["Si", 0.8324, 0.1633, 0.5854], ["C", 0.1668, 0.6656, 0.5727], ["C", 0.3332, 0.0028, 0.5729], ["C", 0.1647, 0.1686, 0.5724], ["C", 0.3326, 0.4998, 0.5728], ["C", 0.5023, 0.8335, 0.5729], ["C", 0.4999, 0.3361, 0.5727], ["C", 0.6694, 0.668, 0.5729], ["C", 0.8341, 0.999, 0.5725], ["C", 0.6641, 0.1633, 0.5725], ["C", 0.8336, 0.4975, 0.5732], ["C", 0.9985, 0.8326, 0.5725], ["C", 0.9983, 0.3335, 0.5732], ["Si", 0.166, 0.6653, 0.5314], ["Si", 0.3337, 0.0013, 0.5314], ["Si", 0.1661, 0.1678, 0.5325], ["Si", 0.3336, 0.4992, 0.5325], ["Si", 0.5015, 0.8335, 0.5322], ["Si", 0.4996, 0.3347, 0.5326], ["Si", 0.6667, 0.6663, 0.5325], ["Si", 0.8338, 1.0, 0.5323], ["Si", 0.6663, 0.1657, 0.5321], ["Si", 0.833, 0.4989, 0.5325], ["Si", 0.999, 0.8334, 0.5314], ["Si", 0.9994, 0.3332, 0.5326], ["C", 0.1667, 0.5, 0.5186], ["C", 0.3333, 0.8333, 0.5186], ["C", 0.1667, 1.0, 0.5186], ["C", 0.3333, 0.3333, 0.5186], ["C", 0.5, 0.6667, 0.5186], ["C", 0.5, 0.1667, 0.5186], ["C", 0.6667, 0.5, 0.5186], ["C", 0.8333, 0.8333, 0.5186], ["C", 0.6667, 1.0, 0.5186], ["C", 0.8333, 0.3333, 0.5186], ["C", 0.0, 0.6667, 0.5186], ["C", 0.0, 0.1667, 0.5186], ["Si", 0.1667, 0.5, 0.4781], ["Si", 0.3333, 0.8333, 0.4781], ["Si", 0.1667, 1.0, 0.4781], ["Si", 0.3333, 0.3333, 0.4781], ["Si", 0.5, 0.6667, 0.4781], ["Si", 0.5, 0.1667, 0.4781], ["Si", 0.6667, 0.5, 0.4781], ["Si", 0.8333, 0.8333, 0.4781], ["Si", 0.6667, 1.0, 0.4781], ["Si", 0.8333, 0.3333, 0.4781], ["Si", 0.0, 0.6667, 0.4781], ["Si", 0.0, 0.1667, 0.4781], ["C", 0.1667, 0.6667, 0.4647], ["C", 0.3333, 0.0, 0.4647], ["C", 0.1667, 0.1667, 0.4647], ["C", 0.3333, 0.5, 0.4647], ["C", 0.5, 0.8333, 0.4647], ["C", 0.5, 0.3333, 0.4647], ["C", 0.6667, 0.6667, 0.4647], ["C", 0.8333, 0.0, 0.4647], ["C", 0.6667, 0.1667, 0.4647], ["C", 0.8333, 0.5, 0.4647], ["C", 0.0, 0.8333, 0.4647], ["C", 0.0, 0.3333, 0.4647], ["Si", 0.1667, 0.6667, 0.4243], ["Si", 0.3333, 0.0, 0.4243], ["Si", 0.1667, 0.1667, 0.4243], ["Si", 0.3333, 0.5, 0.4243], ["Si", 0.5, 0.8333, 0.4243], ["Si", 0.5, 0.3333, 0.4243], ["Si", 0.6667, 0.6667, 0.4243], ["Si", 0.8333, 0.0, 0.4243], ["Si", 0.6667, 0.1667, 0.4243], ["Si", 0.8333, 0.5, 0.4243], ["Si", 0.0, 0.8333, 0.4243], ["Si", 0.0, 0.3333, 0.4243], ["C", 1.0, 0.5, 0.411], ["C", 0.1667, 0.8333, 0.411], ["C", 0.0, 0.0, 0.411], ["C", 0.1667, 0.3333, 0.411], ["C", 0.3333, 0.6667, 0.411], ["C", 0.3333, 0.1667, 0.411], ["C", 0.5, 0.5, 0.411], ["C", 0.6667, 0.8333, 0.411], ["C", 0.5, 1.0, 0.411], ["C", 0.6667, 0.3333, 0.411], ["C", 0.8333, 0.6667, 0.411], ["C", 0.8333, 0.1667, 0.411], ["Si", 1.0, 0.5, 0.3705], ["Si", 0.1667, 0.8333, 0.3705], ["Si", 0.0, 0.0, 0.3705], ["Si", 0.1667, 0.3333, 0.3705], ["Si", 0.3333, 0.6667, 0.3705], ["Si", 0.3333, 0.1667, 0.3705], ["Si", 0.5, 0.5, 0.3705], ["Si", 0.6667, 0.8333, 0.3705], ["Si", 0.5, 1.0, 0.3705], ["Si", 0.6667, 0.3333, 0.3705], ["Si", 0.8333, 0.6667, 0.3705], ["Si", 0.8333, 0.1667, 0.3705], ["C", 0.1667, 0.6667, 0.357], ["C", 0.3333, 0.0, 0.357], ["C", 0.1667, 0.1667, 0.357], ["C", 0.3333, 0.5, 0.357], ["C", 0.5, 0.8333, 0.357], ["C", 0.5, 0.3333, 0.357], ["C", 0.6667, 0.6667, 0.357], ["C", 0.8333, 0.0, 0.357], ["C", 0.6667, 0.1667, 0.357], ["C", 0.8333, 0.5, 0.357], ["C", 0.0, 0.8333, 0.357], ["C", 0.0, 0.3333, 0.357], ["H", 0.1667, 0.6667, 0.3341], ["H", 0.3333, 0.0, 0.3341], ["H", 0.1667, 0.1667, 0.3341], ["H", 0.3333, 0.5, 0.3341], ["H", 0.5, 0.8333, 0.3341], ["H", 0.5, 0.3333, 0.3341], ["H", 0.6667, 0.6667, 0.3341], ["H", 0.8333, 0.0, 0.3341], ["H", 0.6667, 0.1667, 0.3341], ["H", 0.8333, 0.5, 0.3341], ["H", 0.0, 0.8333, 0.3341], ["H", 0.0, 0.3333, 0.3341], ["Si", 0.9983, 0.5009, 0.9982], ["Si", 0.1687, 0.8361, 0.9981], ["Si", 0.9995, 0.002, 0.9981], ["Si", 0.1655, 0.3306, 0.0016], ["Si", 0.335, 0.665, 0.9986], ["Si", 0.3329, 0.1634, 0.0013], ["Si", 0.4971, 0.4956, 0.0003], ["Si", 0.6641, 0.8323, 0.001], ["Si", 0.5034, 0.0008, 0.0009], ["Si", 0.667, 0.3339, 0.0002], ["Si", 0.8326, 0.6686, 0.9962], ["Si", 0.834, 0.1678, 0.0017], ["C", 0.1677, 0.6674, 0.0122], ["C", 0.3361, 0.9999, 0.0135], ["C", 0.1669, 0.1649, 0.0137], ["C", 0.3329, 0.4978, 0.0134], ["C", 0.4996, 0.8333, 0.0137], ["C", 0.4996, 0.332, 0.0134], ["C", 0.6645, 0.6646, 0.0121], ["C", 0.8321, 0.999, 0.0134], ["C", 0.6677, 0.1684, 0.0138], ["C", 0.8319, 0.5021, 0.0123], ["C", 0.9991, 0.8336, 0.0118], ["C", 0.0005, 0.334, 0.0137], ["Si", 0.1667, 0.6669, 0.0528], ["Si", 0.3334, 0.9993, 0.0538], ["Si", 0.1663, 0.1656, 0.0539], ["Si", 0.3332, 0.4998, 0.0538], ["Si", 0.4994, 0.8332, 0.0539], ["Si", 0.5, 0.3333, 0.054], ["Si", 0.6666, 0.666, 0.0533], ["Si", 0.8333, 0.9995, 0.0538], ["Si", 0.6668, 0.1672, 0.0541], ["Si", 0.8335, 0.5012, 0.053], ["Si", 0.9995, 0.8327, 0.0526], ["Si", 0.0003, 0.334, 0.0539], ["C", 0.1667, 0.5, 0.0672], ["C", 0.3333, 0.8333, 0.0672], ["C", 0.1667, 1.0, 0.0672], ["C", 0.3333, 0.3333, 0.0672], ["C", 0.5, 0.6667, 0.0672], ["C", 0.5, 0.1667, 0.0672], ["C", 0.6667, 0.5, 0.0672], ["C", 0.8333, 0.8333, 0.0672], ["C", 0.6667, 1.0, 0.0672], ["C", 0.8333, 0.3333, 0.0672], ["C", 0.0, 0.6667, 0.0672], ["C", 0.0, 0.1667, 0.0672], ["Si", 0.1667, 0.5, 0.1076], ["Si", 0.3333, 0.8333, 0.1076], ["Si", 0.1667, 1.0, 0.1076], ["Si", 0.3333, 0.3333, 0.1076], ["Si", 0.5, 0.6667, 0.1076], ["Si", 0.5, 0.1667, 0.1076], ["Si", 0.6667, 0.5, 0.1076], ["Si", 0.8333, 0.8333, 0.1076], ["Si", 0.6667, 1.0, 0.1076], ["Si", 0.8333, 0.3333, 0.1076], ["Si", 0.0, 0.6667, 0.1076], ["Si", 0.0, 0.1667, 0.1076], ["C", 0.1667, 0.6667, 0.1211], ["C", 0.3333, 0.0, 0.1211], ["C", 0.1667, 0.1667, 0.1211], ["C", 0.3333, 0.5, 0.1211], ["C", 0.5, 0.8333, 0.1211], ["C", 0.5, 0.3333, 0.1211], ["C", 0.6667, 0.6667, 0.1211], ["C", 0.8333, 0.0, 0.1211], ["C", 0.6667, 0.1667, 0.1211], ["C", 0.8333, 0.5, 0.1211], ["C", 0.0, 0.8333, 0.1211], ["C", 0.0, 0.3333, 0.1211], ["Si", 0.1667, 0.6667, 0.1615], ["Si", 0.3333, 0.0, 0.1615], ["Si", 0.1667, 0.1667, 0.1615], ["Si", 0.3333, 0.5, 0.1615], ["Si", 0.5, 0.8333, 0.1615], ["Si", 0.5, 0.3333, 0.1615], ["Si", 0.6667, 0.6667, 0.1615], ["Si", 0.8333, 0.0, 0.1615], ["Si", 0.6667, 0.1667, 0.1615], ["Si", 0.8333, 0.5, 0.1615], ["Si", 0.0, 0.8333, 0.1615], ["Si", 0.0, 0.3333, 0.1615], ["C", 1.0, 0.5, 0.1748], ["C", 0.1667, 0.8333, 0.1748], ["C", 0.0, 0.0, 0.1748], ["C", 0.1667, 0.3333, 0.1748], ["C", 0.3333, 0.6667, 0.1748], ["C", 0.3333, 0.1667, 0.1748], ["C", 0.5, 0.5, 0.1748], ["C", 0.6667, 0.8333, 0.1748], ["C", 0.5, 1.0, 0.1748], ["C", 0.6667, 0.3333, 0.1748], ["C", 0.8333, 0.6667, 0.1748], ["C", 0.8333, 0.1667, 0.1748], ["Si", 1.0, 0.5, 0.2153], ["Si", 0.1667, 0.8333, 0.2153], ["Si", 0.0, 0.0, 0.2153], ["Si", 0.1667, 0.3333, 0.2153], ["Si", 0.3333, 0.6667, 0.2153], ["Si", 0.3333, 0.1667, 0.2153], ["Si", 0.5, 0.5, 0.2153], ["Si", 0.6667, 0.8333, 0.2153], ["Si", 0.5, 1.0, 0.2153], ["Si", 0.6667, 0.3333, 0.2153], ["Si", 0.8333, 0.6667, 0.2153], ["Si", 0.8333, 0.1667, 0.2153], ["C", 0.1667, 0.6667, 0.2288], ["C", 0.3333, 0.0, 0.2288], ["C", 0.1667, 0.1667, 0.2288], ["C", 0.3333, 0.5, 0.2288], ["C", 0.5, 0.8333, 0.2288], ["C", 0.5, 0.3333, 0.2288], ["C", 0.6667, 0.6667, 0.2288], ["C", 0.8333, 0.0, 0.2288], ["C", 0.6667, 0.1667, 0.2288], ["C", 0.8333, 0.5, 0.2288], ["C", 0.0, 0.8333, 0.2288], ["C", 0.0, 0.3333, 0.2288], ["H", 0.1667, 0.6667, 0.2516], ["H", 0.3333, 0.0, 0.2516], ["H", 0.1667, 0.1667, 0.2516], ["H", 0.3333, 0.5, 0.2516], ["H", 0.5, 0.8333, 0.2516], ["H", 0.5, 0.3333, 0.2516], ["H", 0.6667, 0.6667, 0.2516], ["H", 0.8333, 0.0, 0.2516], ["H", 0.6667, 0.1667, 0.2516], ["H", 0.8333, 0.5, 0.2516], ["H", 0.0, 0.8333, 0.2516], ["H", 0.0, 0.3333, 0.2516], ["Mg", 0.6835, 0.1775, 0.943], ["Mg", 0.255, 0.5987, 0.7114], ["O", 0.5566, 0.9784, 0.786], ["Mg", 0.7142, 0.1103, 0.7575], ["Mg", 0.9345, 0.4131, 0.7226], ["Mg", 0.1791, 0.1694, 0.945], ["Mg", 0.0088, 0.7687, 0.873], ["Mg", 0.0024, 0.3315, 0.9451], ["O", 0.8127, 0.3065, 0.6683], ["La", 0.1735, 0.674, 0.9352], ["Mg", 0.2106, 0.2135, 0.8166], ["O", 0.5156, 0.1548, 0.9154], ["Mg", 0.3953, 0.2816, 0.7006], ["La", 0.3972, 0.9231, 0.6955], ["Mg", 0.1844, 0.6719, 0.6451], ["O", 0.2539, 0.555, 0.8575], ["O", 0.4911, 0.4812, 0.9634], ["O", 0.4617, 0.1671, 0.6768], ["O", 0.2537, 0.2125, 0.7333], ["O", 0.3358, 0.1618, 0.9654], ["N", 0.9723, 0.1435, 0.6782], ["Mg", 0.6616, 0.1505, 0.6412], ["Mg", 0.9172, 0.9399, 0.8292], ["Mg", 0.977, 0.3137, 0.6444], ["Mg", 0.9942, 0.8336, 0.6447], ["Mg", 0.8233, 0.4758, 0.642], ["O", 0.0595, 0.5426, 0.7976], ["O", 0.673, 0.834, 0.6226], ["Mg", 0.504, 0.8399, 0.9439], ["O", 0.9988, 0.1043, 0.8615], ["Mg", 0.0728, 0.7455, 0.7531], ["O", 0.1862, 0.3642, 0.7959], ["Mg", 0.1811, 0.5228, 0.7703], ["N", 0.8009, 0.7879, 0.8607], ["Mg", 0.0346, 0.7815, 0.7], ["N", 0.0111, 0.5071, 0.6255], ["Mg", 0.0147, 0.2242, 0.768], ["Mg", 0.9192, 0.9672, 0.7065], ["Mg", 0.8213, 0.0016, 0.9476], ["N", 0.9994, 0.0165, 0.9618], ["Mg", 0.8393, 0.9962, 0.6459], ["O", 0.0387, 0.0623, 0.7938], ["O", 0.3896, 0.6552, 0.7731], ["O", 0.6608, 0.4288, 0.884], ["O", 0.3276, 0.2813, 0.9116], ["Mg", 0.8239, 0.443, 0.8615], ["La", 0.5145, 0.7311, 0.8151], ["O", 0.8984, 0.5812, 0.7263], ["O", 0.0694, 0.9428, 0.9032], ["Mg", 0.3604, 0.0107, 0.9432], ["O", 0.8315, 0.1681, 0.9662], ["La", 0.7381, 0.1139, 0.8255], ["N", 0.524, 0.9039, 0.852], ["Mg", 0.8885, 0.9176, 0.7667], ["O", 0.1588, 0.3408, 0.6224], ["Mg", 0.7358, 0.5998, 0.7021], ["O", 0.8541, 0.2923, 0.9142], ["O", 0.3659, 0.2222, 0.79], ["Mg", 0.5562, 0.0175, 0.8925], ["O", 0.855, 0.2472, 0.7866], ["O", 0.937, 0.3335, 0.8538], ["Mg", 0.3207, 0.4817, 0.9452], ["O", 0.2955, 0.3454, 0.6753], ["N", 0.7214, 0.2455, 0.7267], ["Mg", 0.7917, 0.1423, 0.6949], ["Mg", 0.6912, 0.6598, 0.6451], ["O", 0.6734, 0.4742, 0.6687], ["O", 0.6516, 0.3207, 0.9646], ["N", 0.3273, 0.18, 0.623], ["Mg", 0.6177, 0.8132, 0.8812], ["O", 0.5496, 0.5377, 0.8307], ["N", 0.9895, 0.4927, 0.9624], ["O", 0.8871, 0.5928, 0.8307], ["La", 0.403, 0.4144, 0.7618], ["Mg", 0.3654, 0.8358, 0.7667], ["N", 0.9991, 0.6007, 0.8931], ["Mg", 0.8902, 0.184, 0.8861], ["O", 0.7623, 0.8154, 0.7988], ["Mg", 0.1573, 0.1789, 0.6446], ["O", 0.5637, 0.4367, 0.7239], ["Mg", 0.3322, 0.4612, 0.8867], ["N", 0.1811, 0.8463, 0.6639], ["Mg", 0.0085, 0.8538, 0.9447], ["La", 0.3711, 0.0193, 0.8222], ["Mg", 0.3331, 0.4989, 0.6453], ["Mg", 0.1082, 0.4357, 0.8265], ["Mg", 0.8393, 0.4254, 0.8022], ["Mg", 0.5251, 0.3453, 0.8204], ["Mg", 0.1825, 0.122, 0.8797], ["Mg", 0.0869, 0.7165, 0.8161], ["N", 0.2468, 0.7672, 0.7295], ["O", 0.5178, 0.0075, 0.9649], ["Mg", 0.8948, 0.94, 0.8901], ["O", 0.6275, 0.9871, 0.6707], ["N", 0.0014, 0.9969, 0.6236], ["N", 0.507, 0.5191, 0.6245], ["N", 0.1809, 0.8548, 0.9619], ["Mg", 0.3095, 0.7643, 0.8696], ["O", 0.6609, 0.8341, 0.9649], ["O", 0.6589, 0.3173, 0.6205], ["Mg", 0.1949, 0.0496, 0.7644], ["O", 0.6649, 0.2754, 0.8308], ["Mg", 0.3313, 0.0238, 0.6417], ["O", 0.1723, 0.4275, 0.9133], ["O", 0.19, 0.8318, 0.8497], ["N", 0.2064, 0.8755, 0.7864], ["Mg", 0.5053, 0.8231, 0.6424], ["Mg", 0.0723, 0.4705, 0.8837], ["Mg", 0.4851, 0.3118, 0.9434], ["N", 0.3535, 0.6627, 0.9626], ["N", 0.1199, 0.4114, 0.733], ["Mg", 0.4734, 0.2591, 0.8847], ["Mg", 0.6381, 0.6621, 0.945], ["O", 0.8453, 0.6624, 0.6213], ["O", 0.4852, 0.9897, 0.6217], ["O", 0.3945, 0.8473, 0.9093], ["O", 0.1659, 0.3243, 0.9659], ["N", 0.7377, 0.9878, 0.9069], ["O", 0.0185, 0.8921, 0.7381], ["O", 0.529, 0.6186, 0.902], ["O", 0.6841, 0.4651, 0.7853], ["O", 0.8244, 0.1534, 0.6207], ["Mg", 0.6457, 0.5867, 0.8701], ["La", 0.8175, 0.4951, 0.9276], ["Mg", 0.7477, 0.6346, 0.8134], ["Mg", 0.659, 0.3078, 0.6907], ["N", 0.8523, 0.7879, 0.6803], ["Mg", 0.7019, 0.4086, 0.747], ["Mg", 0.1371, 0.2739, 0.7046], ["O", 0.3434, 0.6725, 0.6738], ["O", 0.3363, 0.6741, 0.6202], ["Mg", 0.502, 0.3433, 0.6416], ["N", 0.3402, 0.2027, 0.8496], ["N", 0.8228, 0.6727, 0.9589], ["O", 0.8546, 0.0469, 0.7423]]}, "definitions": "The barrier for holes is the channel's valence edge less the insulator's, and that for electrons is the insulator's conduction edge less the channel's. By our own rule, the glass's valence edge passes over one filled level for every 20 anions, which in oxides usually puts it 0.2 to 0.7 eV under the highest, and with nitrogen can put it further. Its conduction edge passes over up to as many empty levels that are spread over fewer than ten atoms.", "run_times": ["r²SCAN and HSE06 on the channel's crystal (8 atoms): 8 s on 16 vCPUs (Intel Xeon).", "melt, quench and vibrations of the glass with PET-MAD, 6 runs (132 atoms): 1,288 to 1,425 s each on 4 vCPUs (Intel Xeon).", "r²SCAN relaxation of the glass in the DFT code, 6 runs (132 atoms): 103 to 543 s each on 16 vCPUs (AMD EPYC).", "levels of the glass in the DFT code, once with HSE06 and twice with dielectric-dependent PBE0, 6 runs (132 atoms): 415 to 891 s each on 16 vCPUs (AMD EPYC, Intel Xeon).", "melt and quench of the insulator on the channel with PET-MAD, 10 runs (303 atoms): 1,131 to 2,499 s each on 16 vCPUs (AMD EPYC).", "r²SCAN relaxation of the stack in the DFT code, 10 runs (399 atoms): 291 to 1,221 s each on 16 vCPUs (Intel Xeon)."]}